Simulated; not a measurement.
{"step": "NH3* + O* → NH2* + OH*", "face": "NiSi(010)", "about": "Part of a network of reactions for the thermal atomic layer deposition of NiSi on itself. The slab was cut from the crystal at rev-vdW-DF2's lattice (a = 5.156, b = 3.364, c = 5.600 Å), and is 6.7 Å thick, with its lowest 40% of atoms held and Ni and Si outermost. In rev-vdW-DF2 its surface energy is 16% above that of the lowest face that was tried, (111), at chemical potentials midway between those of the film's equilibria with its two neighbouring solids. In rev-vdW-DF2's tests of this slab with Cl, CO and an adatom, a finer k-mesh than the energies' moved an energy of adsorption by up to 0.01 eV (0.9%), a wider cell (where the site was the same) by 0.05 eV (3.9%), and more held layers by 0.03 eV (2.3%), where the percentages are of those energies' mean size. Large adsorbates in the wide cell also shift the top atoms sideways, by up to 0.5 Å, which those tests don't cover. ", "method": "Plane-wave PAW DFT in our DFT code. rev-vdW-DF2 made the structures and vibrations, from starts that learned potentials proposed, and r²SCAN+rVV10, optB88-vdW and RPBE are single points on those structures. optB88-vdW is close kin to rev-vdW-DF2, so their agreement shows little, and RPBE has no dispersion, so it binds large fragments too weakly. A star marks what is adsorbed. Each fragment is alone in its cell on a clean face, where a film that grows is crowded and rough. Energies are electronic, with no zero-point energy unless they say so. The slab is Ni40Si40, with its lowest 32 atoms held, in a cell of 1.16 nm² by 22.5 Å, with a dipole correction. Its k-mesh is 2×2 shifted for structures and 3×3 shifted for energies, which are extrapolated from a Gaussian smearing of 0.2 eV. Each energy had a search for lower electronic states. rev-vdW-DF2's also tested for a magnet, and the other methods have spin only where it found one. Wavenumbers are with the slab held still, so by the reduced mass the stretch of a bond to one of its atoms is too low, by up to about half where that atom is much the lighter. Reactants and products are each at their lowest found, and apart, from runs that aren't among those timed here. Atoms count as bonded within 1.22 times the sum of their covalent radii plus 0.1 Å, and hollows of different stacking aren't told apart.", "search": "The learned potential PET-MAD began 18 scans and 40 guesses with the bonds half made, and refined the lowest, which it also tried at 24 other places. Another learned potential climbed from 32 copies of the lowest tops. DFT tried 3 of the lowest paths, and a lower one may exist. Moves between sites and conformers are taken to be faster than the step. One calculator jumped between all these structures, which is the likely cause of any warning on its trajectory's energy.", "known_errors": ["Against 15 barriers of small molecules on Ru, Rh, Ir and NiAl, derived from measurements (three are those of functionals that match molecular beams, one of them RPBE), the mean absolute error was 0.41 eV (46% of the mean size) in rev-vdW-DF2, 0.50 (55%) in r²SCAN+rVV10, 0.35 (39%) in optB88-vdW and 0.16 (18%) in RPBE. On average rev-vdW-DF2 put the 7 from the gas 0.56 eV (77%) too low, the 5 splittings on the surface 0.29 eV (31%) too low and the 3 recombinations 0.28 eV (22%) too high. In rev-vdW-DF2, 29 differences between them of over 0.2 eV (0.87 on average) were 58% off, and 86% had the right sign. So rev-vdW-DF2 missed our pass mark (0.2 eV and 25%, with differences under 50% off and 85% right in sign). RPBE met it. Trends between faces are barely tested. No measured case had a halogen, a precursor or a large ligand, or was on Mo or a silicide.", "A random 162 steps were searched again on PET-MAD alone, about three times as hard and from another seed. In rev-vdW-DF2 its top was over 0.1 eV lower (about 14% of a typical barrier) in 24, and that much higher in 11. Only 10 of the lower ones were converged saddles that lead to the products, and those were at most 0.5 eV lower.", "As a test of the program alone, VASP made r²SCAN+rVV10 single points on the same structures for 1099 steps of smaller fragments without spin. Its barriers differed from our DFT code's by a mean 0.004 eV (0.6% of their mean size), and by at most 0.03."], "outcome": "The top is a saddle that was converged on DFT's forces, with a negative curvature along its mode. DFT relaxations from its two sides gave the structures before and after it. Those could stop at 0.05 eV/Å, so either may be a shelf and no true minimum.", "top_above_the_reactants_eV": {"rev-vdW-DF2": 0.49, "r²SCAN+rVV10": 0.59, "optB88-vdW": 0.5, "RPBE": 0.49, "range": "0.10 eV, 19% of their mean size (0.10 eV without RPBE)"}, "reaction_energy_eV": {"rev-vdW-DF2": 0.18, "r²SCAN+rVV10": 0.15, "optB88-vdW": 0.2, "RPBE": 0.16, "range": "0.05 eV, 29% of their mean size (0.05 eV without RPBE)", "signs": "agree"}, "rates": {"about": "By transition-state theory, at kT/h over the highest in free energy of the top and the two sides, with no tunnelling, diffusion or count of equivalent paths. Where two fragments meet, a constant is per site, and is to be multiplied by both coverages. The adsorbate's atoms vibrate harmonically on a rigid slab, with imaginary modes and those under 50 cm⁻¹ raised to that, which understates the entropy of what is loosely bound.", "°C": [200, 300, 400], "forward": {"rev-vdW-DF2_zero_point_change_to_the_top_eV": -0.02, "rev-vdW-DF2_prefactor_over_the_top_at_300_°C_per_s": "2.3e+12", "log10_rate_constant_per_s": {"rev-vdW-DF2": [7.3, 8.2, 8.8], "r²SCAN+rVV10": [6.4, 7.4, 8.1], "optB88-vdW": [7.3, 8.2, 8.8], "RPBE": [7.4, 8.2, 8.8], "range": [1.0, 0.8, 0.7], "range_without_RPBE": [0.9, 0.8, 0.7]}}, "backward": {"rev-vdW-DF2_zero_point_change_to_the_top_eV": 0.02, "rev-vdW-DF2_prefactor_over_the_top_at_300_°C_per_s": "1.9e+12", "log10_rate_constant_per_s": {"rev-vdW-DF2": [8.7, 9.3, 9.7], "r²SCAN+rVV10": [7.4, 8.2, 8.8], "optB88-vdW": [8.9, 9.4, 9.8], "RPBE": [8.6, 9.2, 9.6], "range": [1.5, 1.2, 1.0], "range_without_RPBE": [1.5, 1.2, 1.0]}}}, "in_rev-vdW-DF2": {"apart": {"NH3*": "N to 1 Si", "O*": "O to 2 Si", "NH2*": "N to 2 Si", "OH*": "O to 1 Si"}, "along_the_path": {"before": {"eV_against_the_top_on_the_structures_mesh": -0.57, "parting_N1–H2_Å": 1.03, "forming_H2–O5_Å": 2.56, "bonded": "N to 1 Si; O to 2 Si"}, "top": {"eV_against_the_top_on_the_structures_mesh": 0.0, "parting_N1–H2_Å": 1.08, "forming_H2–O5_Å": 1.66, "bonded": "N to 1 Si; O to 1 Si"}, "after": {"eV_against_the_top_on_the_structures_mesh": -0.32, "parting_N1–H2_Å": 1.81, "forming_H2–O5_Å": 1.0, "bonded": "N to 1 Si; O to 1 Si"}}, "at_the_top": {"bonds_to_the_slab_Å": {"N1–Si(s)": [1.92], "O5–Si(s)": [1.62]}, "own_bonds_Å": {"N1–H2": 1.08, "N1–H3": 1.03, "N1–H4": 1.03}, "bader_charge_e": -1.44, "bader_charges_e": {"N1": -1.31, "H2": 0.5, "H3": 0.4, "H4": 0.4, "O5": -1.42}, "work_function_eV": {"clean": 5.01, "with_it": 4.52}, "largest_move_of_a_slab_atom_Å": 0.15, "wavenumbers_cm-1": "53i 132 180 245 408 417 701 776 850 1323 1535 1582 2454 3299 3401", "structure_Å": "N1 0.00 0.00 1.77; H2 -0.13 -1.07 1.78; H3 -0.91 0.43 1.99; H4 0.69 0.29 2.48; O5 -0.50 -2.60 1.25; Si(s) 0.61 0.44 0.01; Si(s) -1.50 -2.20 0.03"}}, "run_times": ["a search for a fragment's poses with the learned potential PET-MAD (84 atoms): 133 s on 16 vCPUs (AMD EPYC).", "a search for a step's saddles with the learned potential PET-MAD (85 atoms): 1,337 s on 16 vCPUs (Intel Xeon).", "rev-vdW-DF2 search for a saddle and its ends in our DFT code, with the learned potential PET-MAD choosing the steps (85 atoms): 904 s on 16 vCPUs (Intel Xeon).", "rev-vdW-DF2 relaxation of a slab in our DFT code (80 atoms): 40 s on 16 vCPUs (Intel Xeon).", "rev-vdW-DF2 single point on a slab in our DFT code, with a search for lower electronic states, 3 runs (80 to 85 atoms): 25 to 288 s each on 16 vCPUs (AMD EPYC, Intel Xeon).", "r²SCAN+rVV10 single point on a slab in our DFT code, with a search for lower electronic states, 2 runs (80 to 85 atoms): 157 to 243 s each on 16 vCPUs (Intel Xeon).", "optB88-vdW single point on a slab in our DFT code, with a search for lower electronic states, 2 runs (80 to 85 atoms): 48 to 98 s each on 16 vCPUs (Intel Xeon).", "RPBE single point on a slab in our DFT code, with a search for lower electronic states, 2 runs (80 to 85 atoms): 28 to 47 s each on 16 vCPUs (AMD EPYC).", "searches for saddles and their ends with a learned potential, and not DFT (85 atoms): 30 s on one shared H100.", "rev-vdW-DF2 force constants of an adsorbate by finite differences in our DFT code (85 atoms): 405 s on 16 vCPUs (AMD EPYC)."]}